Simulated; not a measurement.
{"formula": "Rb2PbNpBr8", "space_group": "P2/m", "property": "relaxed structure and formation energy", "method": {"name": "r²SCAN+U (U = 1 eV on Np)", "program": "dft", "known_error": "On 18 oxides and halides of Np and Pu in our tests, each left out of the fit of its elements' energies, it missed measured formation enthalpies by 0.04 eV per atom on average, but, partly against estimated enthalpies, it put some halides 0.05 to 0.27 too low."}, "notes": ["A learned potential took the relaxation's first steps, and DFT finished it. No distortion of lower symmetry was looked for, except any that an order of spins or orbitals brings, so the crystal may be unstable against one.", "The values with spin–orbit coupling rest on a further run, with no atom moved and the spins started along c. All the others leave it out. Without spin–orbit coupling, the formation energy of a compound of Pb or Bi is probably too low.", "The hull is built from a list of measured and predicted phases of these elements, in the same method. Most of those were relaxed by a learned potential and then loosely by DFT, which in a few left the potential's cell as it was.", "The energies of the metals with a U, and of O₂, F₂ and Cl₂, each have a shift that is fitted to measured formation enthalpies.", "In our tests on halides, partly against estimated enthalpies, the method favoured trivalent Np too much, by up to 0.25 eV per atom, which bears on the energy above the hull.", "A label such as Br1 counts that element's sites, in the structure's order.", "The formation energy is relative to bcc Rb, fcc Pb, Np's fitted energy and solid Br₂.", "Our list of phases has no other structure of this formula, so none was compared.", "The moments on neptunium are the spins alone, without the orbital moment, which opposes the spin and is usually as large or larger. The real moments on neptunium, and their order, may be quite different, or they may vanish.", "Neptunium has no stable isotope, so this crystal is radioactive.", "The formation energy isn't corrected for spin–orbit coupling.", "In our tests on NpO₂ and PuO₂, the gap in r²SCAN+U was 0.9 to 1.4 eV too narrow (against the measured gaps in McCleskey et al., J. Appl. Phys. 113, 013515, 2013).", "r²SCAN+U can choose the wrong magnetic order, or give one to a crystal that really has none."], "caution": "Some of these results are doubtful; see the notes after them.", "values": {"formation_energy_eV_per_atom": -1.589, "energy_above_hull_meV_per_atom": 78, "band_gap_eV": 1.3, "gap_is_direct": false, "least_direct_gap_eV": 1.32, "density_g_per_cm3": 4.18, "volume_Å3_per_atom": 41.49, "magnetic_order": "ferromagnetic", "kind_of_order_is_decided_in_this_method": false, "net_moment_μB_per_formula_unit": 3.0, "band_gap_with_spin_orbit_eV": 1.24, "dimensions_of_bonding": 3, "is_polar": false, "nearest_neighbours_Å": {"Np–Br": 2.75, "Pb–Br": 2.92, "Rb–Br": 3.3}, "neighbours": {"Rb": "6 Br (2 at 3.30, 2 at 3.46 and 2 at 3.54 Å) [RbBr₆ octahedron, angles 79 to 102°]", "Pb": "6 Br (2 at 2.92 and 4 at 3.15 Å) [PbBr₆ octahedron, angles 74 to 106°]", "Np": "6 Br (2 at 2.75 and 4 at 2.80 Å) [NpBr₆ octahedron, angles 86 to 94°]", "Br1": "1 Pb at 2.92 Å and 2 Rb at 3.30 Å", "Br2": "1 Np at 2.75 Å and 2 Rb at 3.46 Å", "Br3": "1 Np at 2.80 Å, 1 Pb at 3.15 Å and 1 Rb at 3.54 Å"}, "lowest_mixture_of_other_formulas": [{"formula": "Rb2NpBr6", "space_group": "P4/mnc", "share_of_atoms": 0.75, "formation_energy_eV_per_atom": -1.866, "structure_is_by_analogy": true}, {"formula": "PbBr2", "space_group": "C2/c", "share_of_atoms": 0.25, "formation_energy_eV_per_atom": -1.07, "structure_is_from": "our own calculations"}], "energy_above_that_mixture_meV_per_atom": 78}, "structure": {"cell": {"a": 6.722, "b": 9.106, "c": 8.133, "beta": 90.08}, "sites": [["Rb", "2i", 0, 0.2489, 0], ["Pb", "1g", 0.5, 0, 0.5], ["Np", "1h", 0.5, 0.5, 0.5], ["Br", "2m", 0.2657, 0, 0.198], ["Br", "2n", 0.2926, 0.5, 0.2082], ["Br", "4o", 0.2578, 0.2756, 0.6219]], "relaxed_in": "r²SCAN+U (U = 1 eV on Np)", "before_relaxation": {"source": "a calculated one from the Alexandria database", "space_group": "P2/m", "cell": {"a": 7.139, "b": 9.222, "c": 7.919, "beta": 92.01}, "sites": [["Rb", "2i", 0, 0.2489, 0], ["Pb", "1g", 0.5, 0, 0.5], ["Np", "1h", 0.5, 0.5, 0.5], ["Br", "2m", 0.2724, 0, 0.1849], ["Br", "2n", 0.3024, 0.5, 0.1952], ["Br", "4o", 0.2719, 0.2771, 0.6185]]}}, "notes_on_the_results": {"notes": ["Another state ties with parallel spins, which are shown by convention.", "The lowest orders that were compared lie within 1 meV per magnetic atom of each other, so in this method the crystal would order only below about 10 K, if at all, unless other pairs of spins couple more strongly.", "Through its 6 Br, Pb shares edges with 2 Np. Through its 6 Br, Np shares edges with 2 Pb. That count leaves out Rb.", "The PbBr₂ in the mixture lies 8 meV per atom below a measured form, which is in space group Pnma (COD 9009196).", "The magnetic order is undecided, since the lowest states are too close to rank with confidence.", "Occupations of the f shells' natural orbitals, out of 1 for each spin, with U = 1 eV on Np: Np, majority 1.00 × 3, 0.17, 0.16, 0.15, 0.00 and minority 0.10, 0.09 × 2, 0.03 × 2, 0.02, 0.00. These 5f orbitals are found without spin–orbit coupling, which would mix them, so the real states are combinations of them.", "The electrons with a U may settle in several states, and this is the lowest that a search found in this cell.", "The band gap is indirect, from the zone-boundary point k = (0.5, 0.5, 0) to the zone-boundary point k = (0, 0, 0.5). Both edges of the gap belong to the majority spin. The least direct gap within one spin lies at the zone-boundary point k = (0.5, 0.5, 0). Here k is in the reciprocal axes of the conventional cell."]}, "run_times": {"relaxation_and_ground_state": ["The learned potential PET-OMat, first guess at the structure, which DFT may not use (12 atoms): 19 s on 4 vCPUs (AMD EPYC).", "r²SCAN+U single point, 14 runs: from 16 s (12 atoms, 12 k-points, spin-polarised, light settings) to 2.2 min (12 atoms, 24 k-points, spin-polarised) on 4 vCPUs, summing to 12 min.", "r²SCAN+U search for the lowest filling of the orbitals, 2 runs (12 atoms, spin-polarised, light settings): 16 s (8 k-points) and 98 s (6 k-points) on 4 vCPUs.", "r²SCAN+U relaxation, 5 runs (spin-polarised): from 36 s (12 atoms, 24 k-points, 2 steps) to 4.5 min (12 atoms, 24 k-points, 19 steps) on 16 vCPUs (Intel Xeon), summing to 9.3 min.", "r²SCAN+U single point with band energies, 3 runs (12 atoms, spin-polarised): from 23 s (16 k-points, bands at 15 k-points) to 1.7 min (72 k-points, bands at 67 k-points) on 16 vCPUs (Intel Xeon), summing to 2.9 min.", "r²SCAN+U+SOC single point with band energies (12 atoms, 16 k-points, bands at 15 k-points): 2.4 min on 16 vCPUs (Intel Xeon).", "Together these used 4.9 vCPU-hours."]}}